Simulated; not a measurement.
{"formula": "BeTe", "space_group": "F-43m", "property": "relaxed structure and ground state", "method": {"name": "r²SCAN+D4", "program": "dft", "in_general": "The crystal is relaxed with density functional theory in a plane-wave PAW code, using r²SCAN+D4, with spin. That is r²SCAN, a meta-GGA functional, with the D4 correction for dispersion forces. DFT starts from a learned potential's guess (PET-MAD or PET-OMat) where that lies near the starting structure, and from the starting structure too where the guess goes far. A few collinear magnetic orders are tried wherever a moment survives, and the relaxation keeps the starting symmetry unless such an order lowers it. All this is at 0 K, for perfectly ordered crystals, without zero-point energy, spin–orbit coupling or a Hubbard U. D4 adds an attraction between pairs of atoms, whose strength goes by their elements, their numbers of neighbours and their estimated charges, and a term for triples. For many elements the pairs' strength can change abruptly with the number of neighbours, which put steps of up to 40 meV per atom in the energies of their measured crystals as we scaled the cells. Such steps turned up with Be, Na, Mg, K, Ca, Cr, Mn, Fe, Co, Ni, Rb, Sr, Tc, Ru, Pd, In, Sn, Cs, Ba, Eu, Re, Os, Tl and Pb, though seldom with some of them. Smaller ones, of up to about 7 meV per atom, also turned up with some of the other elements, most often Mo and W.", "caveats": ["Spin–orbit coupling, which is left out, may narrow this gap. In our tests on 257 tellurides, pooled over methods from PBE and r²SCAN to hybrids and G₀W₀, it took 0.2 eV off the gap in the median, and up to 0.6."]}, "notes": ["The dispersion term of r²SCAN+D4 can change abruptly with an atom's number of neighbours. As we scaled measured crystals' cells, this put steps of up to 23 meV per atom in the energies of some with Be. We didn't check this crystal or its elements' references for such a step. One could make its cell and energy wrong."], "values": {"volume_Å3_per_atom": 22.38, "density_g_per_cm3": 5.07, "formation_energy_eV_per_atom": -0.476, "band_gap_eV": 2.35, "least_direct_gap_eV": 4.03, "magnetic_order": "none"}, "structure": {"cell": {"a": 5.636}, "sites": [["Be", "4a", 0, 0, 0], ["Te", "4c", 0.25, 0.25, 0.25]], "relaxed_in": "r²SCAN+D4", "starting_structure": "a calculated one from the Materials Project", "before_relaxation": {"space_group": "F-43m", "cell": {"a": 5.663}, "sites": [["Be", "4a", 0, 0, 0], ["Te", "4c", 0.25, 0.25, 0.25]]}}, "notes_on_the_results": {"notes": ["Relaxed BeTe: space group F-43m, 2 atoms in the primitive cell, 22.38 Å³ per atom, 5.07 g/cm³", "Neighbours: Be has 4 Te at 2.44 Å [BeTe₄ tetrahedron]. Te has 4 Be at 2.44 Å. The shortest Be–Be distance is 3.99 Å.", "Formation energy: −0.476 eV per atom, from hcp Be (space group P6_3/mmc) and trigonal Te (space group P3_121).", "Magnetism: no moments survive from a start with parallel spins.", "Band gap (r²SCAN+D4): 2.35 eV, indirect, from Γ to X. The least direct gap is 4.03 eV, at Γ. Spin–orbit coupling, which is left out, may narrow this gap. In our tests on 257 tellurides, pooled over methods from PBE and r²SCAN to hybrids and G₀W₀, it took 0.2 eV off the gap in the median, and up to 0.6."]}, "run_times": {"this_calculation": ["r²SCAN+D4 single point, 2 runs (2 atoms): 3 s (1,024 k-points) and 5 s (6×6×6 k-mesh, spin-polarised) on 4 vCPUs (Intel Xeon).", "r²SCAN+D4 relaxation (2 atoms, 6×6×6 k-mesh, 4 steps): 3 s on 4 vCPUs (Intel Xeon).", "r²SCAN+D4 single point with band energies, 2 runs (2 atoms, 6×6×6 k-mesh): 2 s (bands at 68 k-points) and 3 s (bands at 11 k-points) on 4 vCPUs (Intel Xeon).", "Together these used 64 vCPU-seconds."]}}